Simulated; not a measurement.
{"material": "NaSn5", "space_group": "P-42_1m (113)", "method": "Plane-wave PAW DFT in our DFT code, on a perfect, fully ordered crystal, which may really be disordered, or stable only at another pressure or temperature. The main method, r²SCAN, relaxed it at 0 K within its space group, and searched its primitive cell for a lower electronic or magnetic state. Its Fermi surface is in r²SCAN, PBEsol, LAK (the meta-GGA of Lebeda, Aschebrock and Kümmel), HSE06 and r²SCAN with spin–orbit coupling, all from that structure and any moments, with no further search. Spin–orbit coupling is left out unless it's named. The interpolated bands were cut into sheets at a row of energies, for a thermal mean at 295 K, and Chambers's formula was summed over the electrons' semiclassical orbits on them, without magnetic breakdown. Except in any section on phonons, the scattering isn't calculated. Every state is assumed to have either the same mean free path λ or the same relaxation time, whose size then cancels from the weak-field Hall coefficient. The Hall tensors for assumed scattering in r²SCAN, PBEsol, LAK, HSE06 and r²SCAN with spin–orbit coupling, at 295 and 0 K, and any bands' parts of them, come instead from further runs, in which our own code summed the weak-field limit of Chambers's formula over the sheets' triangles, with no orbits. Those sheets were cut at the usual accuracy.", "definitions": "The Hall tensor R is that of E = (R B) × J, and is negative for electrons. Its mean is a third of its trace. The Hall density is 1/|eR|, from that mean, and counts the carriers only for a single round pocket. ρλ is the resistivity times an equal path, and its mean is that of the mean conductivity. The Hall mobility is the size of the mean R over the mean resistivity, so in an anisotropic metal it mixes directions. It's left out where the anisotropy is extreme, or puts it above the mobility for every choice of axes. The ballistic conductance is per area of the named plane. x lies along a, y in the plane of a and b, and z at right angles to both.", "tests": "Our tests, as shares of a Hall tensor's largest component (or of 0.5e-10 m³/C, if that is more), for assumed scattering: in the main method, finer meshes and sheets moved about 4,000 metals' tensors at 0 K by a median 0.3%, about one in 100 by over 10%, and the worst by 56%. Our own sum over the triangles stands in for the orbits where the usual sheets failed, where ρλ differs over tenfold between directions, or where the tensors at 0 and 295 K lie very far apart. In PBEsol, VASP with BoltzTraP2 repeated 131 cells of up to 8 atoms within a median 2.5% for equal paths and 5% for equal times, though a tenth were over about 20% off, and the worst 73%. The finer settings moved the mean transverse magnetoresistance at 100 T nm by a median 0.3% of itself and up to 20%, where it's over 0.001%. HSE06's k-mesh is twice as coarse as the others', and neither it nor the phonons' meshes were tested.", "lab_check": "Our Hall coefficients missed their lab check, which was fixed beforehand for equal paths. In 15 nonmagnetic compounds at room temperature, two of them silicides and none an aluminide, the main method's differed from the measured ones by a median 59%, with one sign wrong, and 5 of 14 elements' signs were wrong too. For equal times the compounds' differed by 57%, with no sign wrong. With the phonons' own scattering they differed by 39%, with no sign wrong, in the 14 that gave a value. Most of the measurements are of films or were read off figures, and three doubtful ones were left out. Other studies of three of our worst misses, which we looked for only afterwards, differ from those used by up to tenfold and lie nearer to ours, so these figures may overstate our errors up to twofold.", "doubts": ["Some of these results are doubtful; see the notes after them."], "with_the_phonons'_scattering": "Its phonons weren't calculated, so its stability is unchecked too.", "Hall_coefficient_at_295_K_for_assumed_scattering_1e-10_m3_C": {"r²SCAN": {"equal_mean_free_paths": {"field along a": -30.4, "field along c": -0.932, "mean": -20.5}, "equal_relaxation_times": {"field along a": -7.62, "field along c": -0.211, "mean": -5.15}}, "PBEsol": {"equal_mean_free_paths": {"field along a": -16.9, "field along c": -0.259, "mean": -11.3}, "equal_relaxation_times": {"field along a": -5.0, "field along c": 0.541, "mean": -3.15}}, "LAK": {"equal_mean_free_paths": {"field along a": -32.1, "field along c": -0.311, "mean": -21.5}, "equal_relaxation_times": {"field along a": -5.64, "field along c": -0.562, "mean": -3.95}}, "HSE06": {"equal_mean_free_paths": {"field along a": -32.8, "field along c": -0.903, "mean": -22.2}, "equal_relaxation_times": {"field along a": -6.38, "field along c": 0.185, "mean": -4.19}}, "r²SCAN with spin–orbit coupling": {"equal_mean_free_paths": {"field along a": -25.6, "field along c": -0.91, "mean": -17.4}, "equal_relaxation_times": {"field along a": -7.04, "field along c": -0.584, "mean": -4.89}}}, "its_mean_for_equal_paths": {"sign": "All 5 methods with a value have it negative, though they share that assumption.", "range_across_methods_1e-10_m3_C": 10.9, "as_percent_of_their_mean_size": 59.0}, "from_that_mean": {"r²SCAN": {"sign": "as of electrons", "Hall_density_1e22_per_cm3": 0.304, "Hall_density_per_atom": 0.0913, "Hall_mobility_for_each_nm_of_path_cm2_V_s": 6.68}, "PBEsol": {"sign": "as of electrons", "Hall_density_1e22_per_cm3": 0.551, "Hall_density_per_atom": 0.165, "Hall_mobility_for_each_nm_of_path_cm2_V_s": 3.95}, "LAK": {"sign": "as of electrons", "Hall_density_1e22_per_cm3": 0.29, "Hall_density_per_atom": 0.0872}, "HSE06": {"sign": "as of electrons", "Hall_density_1e22_per_cm3": 0.282, "Hall_density_per_atom": 0.0846, "Hall_mobility_for_each_nm_of_path_cm2_V_s": 7.23}, "r²SCAN with spin–orbit coupling": {"sign": "as of electrons", "Hall_density_1e22_per_cm3": 0.359, "Hall_density_per_atom": 0.108, "Hall_mobility_for_each_nm_of_path_cm2_V_s": 5.55}}, "by_band_in_r²SCAN_for_equal_paths": {"about": "The bands near the Fermi level, upwards in energy, but for those with next to no part. Two that a screw axis sticks together on a face of the zone count as one.", "bands": [{"percent_of_the_conductivity": 19.3, "part_of_the_mean_Hall_coefficient_1e-10_m3_C": -1.61}, {"percent_of_the_conductivity": 78.4, "part_of_the_mean_Hall_coefficient_1e-10_m3_C": -9.04}, {"percent_of_the_conductivity": 2.3, "part_of_the_mean_Hall_coefficient_1e-10_m3_C": -9.89}]}, "magnetoresistance": {"about": "The rise of the resistivity in a field, in % and to no finer than 0.001, for equal paths. It depends only on the field times the path. A mean is over fields and currents along x, y and z. These values have no lab check.", "transverse_mean": {"r²SCAN": {"100 T nm": 3.4, "1000 T nm": 140.0}, "PBEsol": {"100 T nm": 3.2, "1000 T nm": 100.0}, "LAK": {"100 T nm": 3.4, "1000 T nm": 140.0}, "HSE06": {"100 T nm": 3.5, "1000 T nm": 150.0}, "r²SCAN with spin–orbit coupling": {"100 T nm": 3.4, "1000 T nm": 130.0}}, "longitudinal_mean": {"r²SCAN": {"100 T nm": 0.97, "1000 T nm": 13.0}, "PBEsol": {"100 T nm": 1.1, "1000 T nm": 14.0}, "LAK": {"100 T nm": 0.95, "1000 T nm": 17.0}, "HSE06": {"100 T nm": 0.93, "1000 T nm": 13.0}, "r²SCAN with spin–orbit coupling": {"100 T nm": 0.97, "1000 T nm": 13.0}}, "in_r²SCAN_at_100_T_nm": {"field along x": {"current along x": 0.13, "current along y": 0.36, "current along z": 8.0}, "field along y": {"current along x": 0.36, "current along y": 0.13, "current along z": 8.0}, "field along z": {"current along x": 1.9, "current along y": 1.9, "current along z": 2.7}}}, "Fermi_surface": {"r²SCAN": {"rho_lambda_1e-16_ohm_m2": {"along a": 21.2, "along c": 325.0, "mean": 30.8}, "mean_speed_1e5_m_s": 11.9, "ballistic_conductance_1e15_S_m2": {"(001)": 0.0338, "(100)": 0.277, "(110)": 0.324, "(101)": 0.23, "(111)": 0.293}}, "PBEsol": {"rho_lambda_1e-16_ohm_m2": {"along a": 20.2, "along c": 175.0, "mean": 28.7}, "mean_speed_1e5_m_s": 10.9, "ballistic_conductance_1e15_S_m2": {"(001)": 0.0557, "(100)": 0.296, "(110)": 0.341, "(101)": 0.249, "(111)": 0.309}}, "LAK": {"rho_lambda_1e-16_ohm_m2": {"along a": 21.9, "along c": 582.0, "mean": 32.3}, "mean_speed_1e5_m_s": 12.4, "ballistic_conductance_1e15_S_m2": {"(001)": 0.0238, "(100)": 0.264, "(110)": 0.313, "(101)": 0.217, "(111)": 0.281}}, "HSE06": {"rho_lambda_1e-16_ohm_m2": {"along a": 21.0, "along c": 384.0, "mean": 30.7}, "mean_speed_1e5_m_s": 13.0, "ballistic_conductance_1e15_S_m2": {"(001)": 0.0309, "(100)": 0.28, "(110)": 0.326, "(101)": 0.232, "(111)": 0.294}}, "r²SCAN with spin–orbit coupling": {"rho_lambda_1e-16_ohm_m2": {"along a": 21.5, "along c": 326.0, "mean": 31.3}, "mean_speed_1e5_m_s": 11.8, "ballistic_conductance_1e15_S_m2": {"(001)": 0.0336, "(100)": 0.271, "(110)": 0.319, "(101)": 0.225, "(111)": 0.288}}}, "at_0_K": {"Hall_coefficient_1e-10_m3_C": {"r²SCAN": {"equal_mean_free_paths": {"field along a": -36.4, "field along c": -1.32, "mean": -24.7}, "equal_relaxation_times": {"field along a": -8.82, "field along c": -0.153, "mean": -5.93}}}, "largest_change_of_a_component_with_finer_meshes_and_sheets_in_r²SCAN": {"equal_mean_free_paths": {"1e-10_m3_C": 0.42, "percent_of_the_largest_component": 1.2}, "equal_relaxation_times": {"1e-10_m3_C": 0.009, "percent_of_the_largest_component": 0.1}}}, "copper_calculated_likewise": {"Hall_coefficient_at_295_K_1e-10_m3_C": {"with_the_phonons'_scattering": {"r²SCAN": -0.399, "PBEsol": -0.389, "RPBE": -0.477}, "equal_mean_free_paths": {"r²SCAN": -0.357, "PBEsol": -0.358, "LAK": -0.35, "HSE06": -0.375}, "equal_relaxation_times": {"r²SCAN": -0.452, "PBEsol": -0.453, "LAK": -0.444, "HSE06": -0.472}}, "transverse_magnetoresistance_at_100_T_nm_percent": {"r²SCAN": 0.027, "PBEsol": 0.027, "LAK": 0.027, "HSE06": 0.028}}, "structure_in_r²SCAN": {"conventional_cell": {"lengths_A": [6.3422, 6.3422, 8.9624], "angles_deg": [90.0, 90.0, 90.0]}, "primitive_vectors_A": [[6.3422, 0.0, 0.0], [0.0, 6.3422, 0.0], [0.0, 0.0, 8.9624]], "fractional_sites": [["Na", 0.0, 0.5, 0.2148], ["Na", 0.5, 0.0, 0.7852], ["Sn", 0.0, 0.0, 0.0], ["Sn", 0.5, 0.5, 0.0], ["Sn", 0.1574, 0.6574, 0.8207], ["Sn", 0.8426, 0.3426, 0.8207], ["Sn", 0.6574, 0.8426, 0.1793], ["Sn", 0.3426, 0.1574, 0.1793], ["Sn", 0.243, 0.743, 0.5075], ["Sn", 0.757, 0.257, 0.5075], ["Sn", 0.743, 0.757, 0.4925], ["Sn", 0.257, 0.243, 0.4925]]}, "notes_on_the_results": {"doubts": ["In r²SCAN its ρλ differs 15-fold between directions, so a polycrystal's Hall coefficient can lie far from this mean.", "In LAK it conducts so poorly in some direction that the Hall components with the current or the Hall voltage along it, and so their mean, may be numerically unsure."]}, "run_times": ["r²SCAN relaxation of the crystal, with a search for lower electronic states, in our DFT code (12 atoms): 278 s on 32 vCPUs (AMD EPYC).", "r²SCAN Fermi sheets at 295 K, with their orbits in a magnetic field, in our DFT code (12 atoms): 56 s on 16 vCPUs (AMD EPYC).", "r²SCAN Fermi sheets at 0 K, with their orbits in a magnetic field, in our DFT code, 2 runs (12 atoms): 41 to 43 s each on 16 vCPUs (AMD EPYC, Intel Xeon).", "PBEsol Fermi sheets at 295 K, with their orbits in a magnetic field, in our DFT code (12 atoms): 55 s on 16 vCPUs (Intel Xeon).", "LAK Fermi sheets at 295 K, with their orbits in a magnetic field, in our DFT code (12 atoms): 187 s on 16 vCPUs (Intel Xeon).", "HSE06 Fermi sheets at 295 K, with their orbits in a magnetic field, in our DFT code (12 atoms): 135 s on 16 vCPUs (Intel Xeon).", "r²SCAN with spin–orbit coupling Fermi sheets at 295 K, with their orbits in a magnetic field, in our DFT code (12 atoms): 315 s on 16 vCPUs (Intel Xeon).", "r²SCAN Fermi sheets at 295 K, for the sum over their triangles, in our DFT code (12 atoms): 80 s on 16 vCPUs (AMD EPYC).", "PBEsol Fermi sheets at 295 K, for the sum over their triangles, in our DFT code (12 atoms): 73 s on 16 vCPUs (AMD EPYC).", "LAK Fermi sheets at 295 K, for the sum over their triangles, in our DFT code (12 atoms): 161 s on 16 vCPUs (Intel Xeon).", "HSE06 Fermi sheets at 295 K, for the sum over their triangles, in our DFT code (12 atoms): 207 s on 16 vCPUs (AMD EPYC).", "r²SCAN with spin–orbit coupling Fermi sheets at 295 K, for the sum over their triangles, in our DFT code (12 atoms): 486 s on 16 vCPUs (Intel Xeon).", "r²SCAN Fermi sheets at 0 K, for the sum over their triangles, in our DFT code (12 atoms): 43 s on 16 vCPUs (AMD EPYC)."]}